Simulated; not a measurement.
{"title": "Sc dissolved in TiN", "series": ["Guests in TiN, on the Ti site", "Sc in conducting nitrides, on a metal's site"], "method": "Plane-wave PAW DFT in our DFT code, in a neutral periodic cell of the ideal crystal, of fixed size, at 0 K, with no zero-point energy or spin–orbit coupling. The learned potential PET-OMat-S 1.0 proposed starting structures, and gives none of the values. r²SCAN relaxed them with quicker settings: a 2×2×2 k-mesh, a smearing of 0.2 eV, coarser grids, larger cores for a host's late metals, and plane waves that fade out around 390 eV. r²SCAN's energies are single points at those structures, on a 6×6×6 mesh (interpolated from a coarser one) with that cutoff at 510 eV and a search for lower electronic and magnetic states, and are extrapolated from a smearing of 0.1 eV to none. PBEsol, RPBE and optB86b-vdW gave single points on the coarse mesh, with spin only where r²SCAN has moments and with those structures stretched to each one's own lattice, and take r²SCAN's correction for the mesh.", "definitions": "A solution energy is that of putting one guest atom in the crystal, and is positive where that costs energy. The guest comes from hexagonal close-packed Sc. A removed host atom goes to a reservoir at either of two limits. Each is where the host meets that pure element (hexagonal close-packed Ti; N₂ gas) or, if that comes first, where the other element's vacancies cost nothing. Each method has its own limits, which are named as in r²SCAN. These are outer bounds, which ignore antisites, the host's other compounds and any that the guest would form. A relaxation volume is by how much the defect would swell a free crystal, from the cell's pressure. The strain energy is roughly what that swelling would take off the solution energy, and hasn't been taken off. A route's highest saddle includes the making of any vacancy, and so is its activation energy in equilibrium, along its easiest direction. Routes and sites that aren't listed aren't compared, and may be lower.", "known_errors": "These solution energies haven't been checked against measurements. In compounds, activation energies were on average 51% off the measured ones, and 9 of 10 were too high. That misses our mark for the values. In tests, a final mesh 1.6 times as dense moved 9 solution energies by 0.03 eV on average (0.9% of their size, and 0.06 eV at most). Cells of twice the size moved 15 solution energies by 0.05 eV on average (1.4% of their size, and 0.19 eV at most). VASP in our DFT code's place moved 9 solution energies by 0.01 eV on average (0.3% of their size, and 0.03 eV at most).", "host": {"name": "TiN", "structure": "rock salt", "space_group": "Fm-3m (225)", "r²SCAN lattice constants, Å": [4.232, 4.232, 4.232], "r²SCAN bulk modulus, GPa": 296, "supercell": "128 sites, at least 11.97 Å from their images", "formation energy, eV per atom": {"r²SCAN": -1.95, "PBEsol": -1.93, "RPBE": -1.52, "optB86b-vdW": -1.94}, "r²SCAN mean Bader charges, e": {"Ti": 1.83, "N": -1.83}, "r²SCAN chemical potentials, in eV from the pure elements'": {"Ti-rich (where N vacancies cost nothing)": {"Ti": -0.89, "N": -3.01}, "N-rich (where Ti vacancies cost nothing)": {"Ti": -3.11, "N": -0.8}}}, "sites": {"on the Ti site": {"solution energy, eV": {"against pure Ti": {"r²SCAN": -0.37, "PBEsol": -0.22, "RPBE": -0.29, "optB86b-vdW": -0.32}, "Ti-rich (where N vacancies cost nothing)": {"r²SCAN": -1.26, "PBEsol": -1.31, "RPBE": -1.28, "optB86b-vdW": -1.26}, "N-rich (where Ti vacancies cost nothing)": {"r²SCAN": -3.48, "PBEsol": -3.85, "RPBE": -3.04, "optB86b-vdW": -3.77}}, "agreement": "r²SCAN, PBEsol, RPBE and optB86b-vdW put its value against pure Ti from -0.37 to -0.22 eV, a spread of 41% of r²SCAN's value.", "in r²SCAN": {"guest's nearest atoms' distances, Å": {"N": [2.16, 2.16, 2.16, 2.16, 2.16, 2.16]}, "guest's Bader charge, e": 1.77, "guest's Bader volume, Å³": 8.0, "guest's moment, μB": 0.0, "relaxation volume, Å³": 3.1, "those distances in the perfect crystal, Å": {"N": [2.12, 2.12, 2.12, 2.12, 2.12, 2.12]}, "guest's distance from the site, Å": 0.0, "largest move of a host atom, Å": 0.04, "strain energy of the fixed cell, eV": 0.01, "atoms around the guest (x y z from it, Å)": "N 0.00 2.16 0.00; N 2.16 0.00 0.00; N 0.00 0.00 -2.16; N 0.00 -2.16 0.00; N 0.00 0.00 2.16; N -2.16 0.00 0.00; Ti 2.13 0.00 -2.13; Ti 2.13 -2.13 0.00; Ti 0.00 2.13 -2.13; Ti -2.13 0.00 2.13; Ti 0.00 -2.13 2.13; Ti -2.13 2.13 0.00; Ti 2.13 2.13 0.00; Ti 2.13 0.00 2.13; Ti -2.13 -2.13 0.00; Ti -2.13 0.00 -2.13; Ti 0.00 -2.13 -2.13; Ti 0.00 2.13 2.13"}}}, "compared": {"Ti-rich (where N vacancies cost nothing)": {"each route's highest saddle over the guest on its lowest site, eV": {"by Ti vacancies": {"r²SCAN": 6.12, "PBEsol": 6.49, "RPBE": 5.34, "optB86b-vdW": 6.37}}}, "N-rich (where Ti vacancies cost nothing)": {"each route's highest saddle over the guest on its lowest site, or in a pair with a vacancy where that lies lower, eV": {"by Ti vacancies": {"r²SCAN": 3.93, "PBEsol": 3.97, "RPBE": 3.59, "optB86b-vdW": 3.88}}, "such a pair's depth under the lowest site, with its vacancy paid for and with no clusters, eV": {"on Ti sites": {"r²SCAN": 0.02, "PBEsol": 0.02, "RPBE": 0.02, "optB86b-vdW": 0.02}}}}, "run_times": ["r²SCAN relaxation of the perfect supercell, in our DFT code (128 atoms): 56 s on 16 vCPUs (AMD EPYC).", "r²SCAN single points at the full cutoff, on the fine mesh with a search for lower electronic states, and on the coarse mesh, in our DFT code (128 atoms): 344 s on 32 vCPUs (AMD EPYC).", "single points in PBEsol, RPBE, optB86b-vdW, in our DFT code (128 atoms): 128 s on 8 vCPUs (AMD EPYC).", "relaxations of a reference crystal or molecule in each functional, in our DFT code, 8 runs (2 atoms): 6 to 20 s each on 8 vCPUs (AMD EPYC).", "a search for single sites' forms with the learned potential PET-OMat-S 1.0, which only proposes structures (128 atoms): 75 s on 4 vCPUs (AMD EPYC).", "r²SCAN relaxations of one site, in our DFT code (128 atoms): 115 s on 8 vCPUs (Intel Xeon 6975P-C).", "r²SCAN single points at the full cutoff, on the fine mesh with a search for lower electronic states, and on the coarse mesh, in our DFT code (128 atoms): 42 s on one H100.", "single points in PBEsol, RPBE, optB86b-vdW, in our DFT code (128 atoms): 11 s on one H100."]}